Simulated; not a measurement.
{"formula": "K2TlSbCl6", "space_group": "R3", "property": "Mössbauer parameters", "of": {"nucleus": "121Sb"}, "method": {"name": "r²SCAN+rVV10", "program": "dft", "known_error": "In our tests its isomer shifts missed 16 measured ones by 0.5 mm/s on average, and its quadrupole couplings missed 83 measured ones of various elements, three of them Sb's, by 10% in the median."}, "notes": ["The parameters are for atoms at rest. Velocities are for the γ ray of 37.13 keV. The coupling is eQVzz, for the ground level's tabulated quadrupole moment Q of −543 mb (Stone, IAEA, INDC(NDS)-0833, 2021).", "The isomer shift is against InSb, from the density at the nucleus by a straight line that is fitted to the measured shifts of 16 sites. In our tests that line put InSb itself at +0.47 mm/s, and not at zero. How well it ranks similar crystals hasn't been tested.", "Spin–orbit coupling is left out, which can move the gradients at and beside Tl and Sb. In our tests it moved some heavy elements' by next to nothing, and Bi's in Bi₂Se₃ by over half.", "The remaining notes are on the crystal's structure and ground state.", "Without spin–orbit coupling, the gap in r²SCAN+rVV10 of a halide of Tl or Pb is typically about 10% too narrow.", "With spin–orbit coupling a gap in r²SCAN+rVV10 is usually too narrow, so it needn't be nearer the real one than the gap without."], "structure": {"cell": {"a": 7.738, "c": 18.75}, "sites": [["K", "3a", 0, 0, 0], ["K", "3a", 0, 0, 0.486], ["Tl", "3a", 0, 0, 0.2141], ["Sb", "3a", 0, 0, 0.7046], ["Cl", "9b", 0.0051, 0.388, 0.4437], ["Cl", "9b", 0.0775, 0.6827, 0.2854]], "relaxed_in": "r²SCAN+rVV10", "starting_structure": "a calculated one from the Alexandria database"}, "values": {"sites": {"Sb": {"isomer_shift_mm_per_s": -10.31, "quadrupole_coupling_mm_per_s": 0.79, "Vzz_1e21_V_per_m2": -1.79, "asymmetry": 0, "Vzz_axis": "along c"}}}, "ground_state": {"method": "r²SCAN+rVV10", "program": "dft", "energy_above_hull_meV_per_atom": 48, "magnetic_order": "none"}, "notes_on_the_results": {"notes": ["By Löwdin's projections, Sb's valence shell holds 1.94 s and 1.93 p electrons, of which the p orbital along the axis of Vzz holds 0.65 electrons, and the two across it 0.64 each on average. These counts move charge from anions to cations, so they compare only between sites with like neighbours, and to about 0.03 electron. In our tests an imbalance of under 0.2 electron followed the gradient poorly. In a few test crystals an s electron was worth about −19 mm/s of shift, and a p electron +1."]}, "run_times": {"this_property": ["r²SCAN+rVV10 single point with electric field gradients (10 atoms, 5×5×5 k-mesh): 35 s on 4 vCPUs (Intel Xeon).", "r²SCAN+rVV10 single point (10 atoms, 5×5×5 k-mesh): 44 s on 4 vCPUs (Intel Xeon).", "Together these used 5.3 vCPU-minutes."]}}